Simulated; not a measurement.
{"formula": "Rb3ErY2S6", "space_group": "C2/m", "property": "effective masses", "method": {"name": "r²SCAN+rVV10 without spin–orbit coupling or phonons, as the bare bands' conductivity masses, averaged over each edge's carriers at 300 K", "program": "Our DFT code and BoltzTraP2 26.3.1", "known_error": "We have no test with 4f electrons in the core, and in our tests against HSE06 with spin–orbit coupling, r²SCAN's mean masses were 8% off for the electrons of 12 semiconductors and 13% off for the holes of nine, which were mostly too light."}, "notes": ["A carrier's mass is the harmonic mean over directions.", "The distance to the next band is the least at one k-point, among the states within 0.1 eV of the edge.", "Real 4f levels, which are left out, can lie within the gap, and then take the place of a band edge.", "Spin–orbit coupling splits a degenerate valence top, and can make the holes' density-of-states mass lighter.", "Coordinates of k are in the reciprocal axes of the conventional cell.", "The remaining notes are on the crystal's structure and ground state.", "Er is calculated as trivalent, with its 4f electrons held in the core, so their moment and levels are left out. Its PAW file is pslibrary's, regenerated with an added f projector that was set by agreement with VASP.", "The gap in r²SCAN+rVV10 is usually too narrow, but the 4f levels that are left out, above all Pr's and Tb's, can really lie inside a wide gap, and make the real one narrower still."], "values": {"electron_mass_mₑ": 0.55, "electron_masses_by_direction_mₑ": {"along b": 0.5, "along a": 0.5, "normal to the ab plane": 0.67}, "electron_density_of_states_mass_mₑ": 1.4, "effective_density_of_conduction_states_at_300_K_per_cm3": 3.9e+19, "conduction_bottom_at": "zone-boundary point k = (0, 1, 0)", "distance_to_the_next_conduction_band_eV": 0.48, "hole_mass_mₑ": 0.93, "hole_masses_by_direction_mₑ": {"along b": 0.66, "along a": 0.66, "normal to the ab plane": 4.5}, "hole_density_of_states_mass_mₑ": 1.8, "effective_density_of_valence_states_at_300_K_per_cm3": 6e+19, "valence_top_at": "Γ", "distance_to_the_next_valence_band_eV": 0.0}, "structure": {"cell": {"a": 6.98, "b": 12.09, "c": 7.954, "beta": 107.01}, "sites": [["Rb", "2a", 0, 0, 0], ["Rb", "4g", 0, 0.3328, 0], ["Er", "2d", 0, 0.5, 0.5], ["Y", "4h", 0, 0.1667, 0.5], ["S", "4i", 0.234, 0, 0.6934], ["S", "8j", 0.2297, 0.3347, 0.6933]], "relaxed_in": "r²SCAN+rVV10", "starting_structure": "a calculated one from the Alexandria database"}, "ground_state": {"method": "r²SCAN+rVV10", "program": "our DFT code", "energy_above_hull_meV_per_atom": 0, "magnetic_order_without_4f_moments": "none"}, "notes_on_the_results": {"notes": ["Two bands meet at the valence top, to within 5 meV."]}, "run_times": {"this_property": ["Our DFT code, r²SCAN+rVV10 single point with band energies, 6 runs (12 atoms, 30 k-points): from 9 s (bands at 55 k-points) to 34 s (bands at 320 k-points) on 16 vCPUs, summing to 2.0 min.", "BoltzTraP2, band interpolation and Boltzmann transport (12 atoms, 6 bands, 666 irreducible k-points): 41 s on 4 vCPUs (AMD EPYC).", "Together these used 36 vCPU-minutes."]}}